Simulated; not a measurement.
{"series": "Crystals in Pnma with 4 Ni, 4 Sn and 4 X in the primitive cell: Hall coefficients", "what_changes": "the element X, and at times its site or the structure's type", "about": "These values are gathered from the members' own records, and the series may have further members that aren't given here. A pair of members is compared in the methods that have both. The methods disagree on it if two put it in opposite orders, each by more than any stated margin, and it's otherwise too close to tell if one is within that margin. Signs are counted likewise. A percentage is null where the mean size is within the margin. Agreement between methods doesn't show that they're right.", "quantities": [{"quantity": "the mean weak-field Hall coefficient at 295 K, for equal mean free paths, in 1e-10 m³/C", "methods_and_checks": ["Plane-wave PAW DFT, on perfect crystals at zero pressure, some of which may really be disordered, or stable only at another pressure or temperature. The main method is r²SCAN. Every method takes the main one's 0 K lattice. The transport is semiclassical, and the scattering isn't calculated: all states are assumed to have equal paths. The mean is a third of the Hall tensor's trace, and is negative for electrons. Our Hall coefficients missed their lab check, which was fixed beforehand for equal paths. In 15 nonmagnetic compounds at room temperature, two of them silicides and none an aluminide, the main method's differed from the measured ones by a median 59%, with one sign wrong, and 5 of 14 elements' signs were wrong too. For equal times the compounds' differed by 57%, with no sign wrong. With the phonons' own scattering they differed by 39%, with no sign wrong, in the 14 that gave a value. Most of the measurements are of films or were read off figures, and three doubtful ones were left out. Other studies of three of our worst misses, which we looked for only afterwards, differ from those used by up to tenfold and lie nearer to ours, so these figures may overstate our errors up to twofold."], "members": [{"member": "ScNiSn (Pnma)", "note": "In HSE06 the program warned of a possible lower state, with a gap or unpaired spins, though true metals can get that warning too. None was searched for. In r²SCAN its ρλ differs 2-fold between directions, so a polycrystal's Hall coefficient can lie far from this mean.", "r²SCAN": 3.48, "PBEsol": 3.37, "LAK": 3.58, "HSE06": 3.64, "r²SCAN with spin–orbit coupling": 3.57}, {"member": "YNiSn (Pnma)", "note": "In HSE06 the program warned of a possible lower state, with a gap or unpaired spins, though true metals can get that warning too. None was searched for. In r²SCAN its ρλ differs 2.1-fold between directions, so a polycrystal's Hall coefficient can lie far from this mean.", "r²SCAN": 2.58, "PBEsol": 2.47, "LAK": 2.62, "HSE06": 2.53, "r²SCAN with spin–orbit coupling": 2.62}, {"member": "LaNiSn (Pnma)", "note": "In HSE06 the program warned of a possible lower state, with a gap or unpaired spins, though true metals can get that warning too. None was searched for. In r²SCAN its bands' parts of the mean Hall coefficient for equal paths nearly cancel, so unequal scattering could change even its sign.", "r²SCAN": 2.92, "PBEsol": 2.74, "LAK": 3.15, "HSE06": 3.53, "r²SCAN with spin–orbit coupling": 2.96}, {"member": "LuNiSn (Pnma)", "note": "In HSE06 the program warned of a possible lower state, with a gap or unpaired spins, though true metals can get that warning too. None was searched for.", "r²SCAN": 2.15, "PBEsol": 2.11, "LAK": 2.24, "HSE06": 1.97, "r²SCAN with spin–orbit coupling": 2.15}], "agreement": {"margin": 0.05, "all methods": {"on_each_member's_sign": {"agree": 4, "disagree": 0}, "on_each_pair's_order": {"agree": 6, "disagree": 0}}, "PBEsol against r²SCAN": {"on_each_member's_sign": {"agree": 4, "disagree": 0}, "on_each_pair's_order": {"agree": 6, "disagree": 0}, "mean_difference": -0.11, "mean_absolute_difference_as_percent_of_the_mean_size": 4.0, "mean_absolute_difference_in_changes_between_members_as_percent_of_their_mean_size": 9.7}, "LAK against r²SCAN": {"on_each_member's_sign": {"agree": 4, "disagree": 0}, "on_each_pair's_order": {"agree": 6, "disagree": 0}, "mean_difference": 0.115, "mean_absolute_difference_as_percent_of_the_mean_size": 4.1, "mean_absolute_difference_in_changes_between_members_as_percent_of_their_mean_size": 13.4}, "HSE06 against r²SCAN": {"on_each_member's_sign": {"agree": 4, "disagree": 0}, "on_each_pair's_order": {"agree": 6, "disagree": 0}, "mean_difference": 0.135, "mean_absolute_difference_as_percent_of_the_mean_size": 9.0, "mean_absolute_difference_in_changes_between_members_as_percent_of_their_mean_size": 59.6}, "r²SCAN with spin–orbit coupling against r²SCAN": {"on_each_member's_sign": {"agree": 4, "disagree": 0}, "on_each_pair's_order": {"agree": 6, "disagree": 0}, "mean_difference": 0.0425, "mean_absolute_difference_as_percent_of_the_mean_size": 1.5, "mean_absolute_difference_in_changes_between_members_as_percent_of_their_mean_size": 6.2}}}, {"quantity": "the mean weak-field Hall coefficient at 295 K, for equal relaxation times, in 1e-10 m³/C", "methods_and_checks": ["Plane-wave PAW DFT, on perfect crystals at zero pressure, some of which may really be disordered, or stable only at another pressure or temperature. The main method is r²SCAN. Every method takes the main one's 0 K lattice. The transport is semiclassical, and the scattering isn't calculated: all states are assumed to have equal times. The mean is a third of the Hall tensor's trace, and is negative for electrons. Our Hall coefficients missed their lab check, which was fixed beforehand for equal paths. In 15 nonmagnetic compounds at room temperature, two of them silicides and none an aluminide, the main method's differed from the measured ones by a median 59%, with one sign wrong, and 5 of 14 elements' signs were wrong too. For equal times the compounds' differed by 57%, with no sign wrong. With the phonons' own scattering they differed by 39%, with no sign wrong, in the 14 that gave a value. Most of the measurements are of films or were read off figures, and three doubtful ones were left out. Other studies of three of our worst misses, which we looked for only afterwards, differ from those used by up to tenfold and lie nearer to ours, so these figures may overstate our errors up to twofold."], "members": [{"member": "ScNiSn (Pnma)", "note": "In HSE06 the program warned of a possible lower state, with a gap or unpaired spins, though true metals can get that warning too. None was searched for. In r²SCAN its ρλ differs 2-fold between directions, so a polycrystal's Hall coefficient can lie far from this mean.", "r²SCAN": 3.62, "PBEsol": 3.49, "LAK": 3.56, "HSE06": 3.45, "r²SCAN with spin–orbit coupling": 3.59}, {"member": "YNiSn (Pnma)", "note": "In HSE06 the program warned of a possible lower state, with a gap or unpaired spins, though true metals can get that warning too. None was searched for. In r²SCAN its ρλ differs 2.1-fold between directions, so a polycrystal's Hall coefficient can lie far from this mean.", "r²SCAN": 3.69, "PBEsol": 3.55, "LAK": 3.58, "HSE06": 3.61, "r²SCAN with spin–orbit coupling": 3.81}, {"member": "LaNiSn (Pnma)", "note": "In HSE06 the program warned of a possible lower state, with a gap or unpaired spins, though true metals can get that warning too. None was searched for. In r²SCAN its bands' parts of the mean Hall coefficient for equal paths nearly cancel, so unequal scattering could change even its sign.", "r²SCAN": 4.04, "PBEsol": 3.98, "LAK": 4.06, "HSE06": 4.44, "r²SCAN with spin–orbit coupling": 4.1}, {"member": "LuNiSn (Pnma)", "note": "In HSE06 the program warned of a possible lower state, with a gap or unpaired spins, though true metals can get that warning too. None was searched for.", "r²SCAN": 3.24, "PBEsol": 3.24, "LAK": 3.17, "HSE06": 3.15, "r²SCAN with spin–orbit coupling": 3.34}], "agreement": {"margin": 0.05, "all methods": {"on_each_member's_sign": {"agree": 4, "disagree": 0}, "on_each_pair's_order": {"agree": 5, "disagree": 0, "too_close_to_tell": 1}}, "PBEsol against r²SCAN": {"on_each_member's_sign": {"agree": 4, "disagree": 0}, "on_each_pair's_order": {"agree": 6, "disagree": 0}, "mean_difference": -0.0825, "mean_absolute_difference_as_percent_of_the_mean_size": 2.3, "mean_absolute_difference_in_changes_between_members_as_percent_of_their_mean_size": 19.8}, "LAK against r²SCAN": {"on_each_member's_sign": {"agree": 4, "disagree": 0}, "on_each_pair's_order": {"agree": 5, "disagree": 0, "too_close_to_tell": 1}, "mean_difference": -0.055, "mean_absolute_difference_as_percent_of_the_mean_size": 1.8, "mean_absolute_difference_in_changes_between_members_as_percent_of_their_mean_size": 16.2}, "HSE06 against r²SCAN": {"on_each_member's_sign": {"agree": 4, "disagree": 0}, "on_each_pair's_order": {"agree": 6, "disagree": 0}, "mean_difference": 0.015, "mean_absolute_difference_as_percent_of_the_mean_size": 5.1, "mean_absolute_difference_in_changes_between_members_as_percent_of_their_mean_size": 69.6}, "r²SCAN with spin–orbit coupling against r²SCAN": {"on_each_member's_sign": {"agree": 4, "disagree": 0}, "on_each_pair's_order": {"agree": 6, "disagree": 0}, "mean_difference": 0.0625, "mean_absolute_difference_as_percent_of_the_mean_size": 2.1, "mean_absolute_difference_in_changes_between_members_as_percent_of_their_mean_size": 19.8}}}, {"quantity": "the transverse magnetoresistance at 295 K, in 10 T and for a path of 10 nm, in %", "methods_and_checks": ["Plane-wave PAW DFT, on perfect crystals at zero pressure, some of which may really be disordered, or stable only at another pressure or temperature. The main method is r²SCAN. Every method takes the main one's 0 K lattice. The transport is semiclassical, and the scattering isn't calculated: all states are assumed to have equal paths. It's a mean over three axes at right angles, and has no lab check."], "members": [{"member": "ScNiSn (Pnma)", "note": "In HSE06 the program warned of a possible lower state, with a gap or unpaired spins, though true metals can get that warning too. None was searched for.", "r²SCAN": 1.9, "PBEsol": 1.9, "LAK": 1.9, "HSE06": 1.9, "r²SCAN with spin–orbit coupling": 2.6}, {"member": "YNiSn (Pnma)", "note": "In HSE06 the program warned of a possible lower state, with a gap or unpaired spins, though true metals can get that warning too. None was searched for.", "r²SCAN": 2.3, "PBEsol": 2.4, "LAK": 2.2, "HSE06": 2.1, "r²SCAN with spin–orbit coupling": 3.1}, {"member": "LaNiSn (Pnma)", "note": "In HSE06 the program warned of a possible lower state, with a gap or unpaired spins, though true metals can get that warning too. None was searched for.", "r²SCAN": 2.3, "PBEsol": 2.7, "LAK": 2.1, "HSE06": 2.3, "r²SCAN with spin–orbit coupling": 3.0}, {"member": "LuNiSn (Pnma)", "note": "In HSE06 the program warned of a possible lower state, with a gap or unpaired spins, though true metals can get that warning too. None was searched for.", "r²SCAN": 2.3, "PBEsol": 2.3, "LAK": 2.3, "HSE06": 2.2, "r²SCAN with spin–orbit coupling": 3.1}], "agreement": {"margin": 0.01, "all methods": {"on_each_member's_sign": {"agree": 4, "disagree": 0}, "on_each_pair's_order": {"agree": 3, "disagree": 3}}, "PBEsol against r²SCAN": {"on_each_member's_sign": {"agree": 4, "disagree": 0}, "on_each_pair's_order": {"agree": 3, "disagree": 0, "too_close_to_tell": 3}, "mean_difference": 0.125, "mean_absolute_difference_as_percent_of_the_mean_size": 5.7, "mean_absolute_difference_in_changes_between_members_as_percent_of_their_mean_size": 108.3}, "LAK against r²SCAN": {"on_each_member's_sign": {"agree": 4, "disagree": 0}, "on_each_pair's_order": {"agree": 3, "disagree": 0, "too_close_to_tell": 3}, "mean_difference": -0.075, "mean_absolute_difference_as_percent_of_the_mean_size": 3.4, "mean_absolute_difference_in_changes_between_members_as_percent_of_their_mean_size": 58.3}, "HSE06 against r²SCAN": {"on_each_member's_sign": {"agree": 4, "disagree": 0}, "on_each_pair's_order": {"agree": 3, "disagree": 0, "too_close_to_tell": 3}, "mean_difference": -0.075, "mean_absolute_difference_as_percent_of_the_mean_size": 3.4, "mean_absolute_difference_in_changes_between_members_as_percent_of_their_mean_size": 58.3}, "r²SCAN with spin–orbit coupling against r²SCAN": {"on_each_member's_sign": {"agree": 4, "disagree": 0}, "on_each_pair's_order": {"agree": 3, "disagree": 0, "too_close_to_tell": 3}, "mean_difference": 0.75, "mean_absolute_difference_as_percent_of_the_mean_size": 34.1, "mean_absolute_difference_in_changes_between_members_as_percent_of_their_mean_size": 33.3}}}]}